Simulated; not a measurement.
{"property": "formation energy and charge levels of a defect in a 2D semiconductor or insulator", "host": "monolayer HfSe₂ (1T)", "formula": "HfSe2", "defect": "an adatom of Hf", "symbol": "Hf_ad", "series": ["Adatoms on monolayer HfSe₂, with what is put in changing", "Monolayers with Hf as an adatom, with the host changing"], "method": "Plane-wave PAW DFT in our DFT code, on a free-standing monolayer that repeats only in its plane, with no symmetry and no vibrations. r²SCAN+rVV10 made 115 rough relaxations in a cell of 36 sites at one k-point, from different sites, remade bonds, random moves and net spins, and from the lowest neutral shapes among 120 relaxations in the learned potential PET-MAD and in another. r²SCAN+rVV10 relaxed the lowest few at each charge in the main cell of 108 sites at Γ, and HSE06, which has no dispersion here, relaxed the lowest few of those, and each charge's shape at the next. r²SCAN+rVV10 also tried HSE06's lowest. rev-vdW-DF2 relaxed only r²SCAN+rVV10's lowest, or failing that HSE06's. Each of these three functionals has its own lattice, which is held. Forces were brought under 0.025 eV/Å. The charges from −2 to +2 were tried. The screened hybrid is a single point on HSE06's structure. It is r²SCAN with a share of exact exchange that follows the sheet's calculated screening, from 8% at short range to 100% at long range. Spin–orbit coupling is only in the values that name it, which are single points with any moment along the normal. Each listed charge's lowest state in the main cell was tested by our DFT code's search for lower electronic states. A charged cell is corrected to a lone defect by our own form of the dielectric-slab correction (after Komsa and others, Phys. Rev. X 4, 031044), with r²SCAN+rVV10's static polarisabilities and the far atoms' potentials.", "lab_check_and_known_error": "This kind missed its lab check for levels, sites and ionisation energies, and passed it for the type of doping. The levels were measured by tunnelling in Mo and W dichalcogenides on substrates, while these sheets are free, and are themselves uncertain by 0.1 to 0.35 eV. With spin–orbit shifts added, HSE06's one-electron levels missed 21 measured depths by 0.30 eV on average (14% of the gap, against a mark of 10%), mostly by being shallower, and ordered 87% of clearly different pairs rightly. Its charge transition levels missed 12 by 0.29 eV (15%), the screened hybrid's by 0.27 (14%), and both ordered only 55% rightly. HSE06 had the measured type of doping in 24 of 26 cases, and the site, shape or spin in 10 of 14, some of them measured on thicker crystals, and two hosts' ionisation energies missed by 3% on average. Before doubtful measurements were set aside those were 25 of 29, 10 of 15 and, for three hosts, 6%. No formation energy was checked against a measurement. In r²SCAN+rVV10, and mostly in Mo and W dichalcogenides, a cell about twice as large moved formation energies and levels by 0.02 eV on average (under 1% of the mean energy or gap), though a shallow carrier's can move by 0.2. In that functional VASP repeated 49 formation energies to 0.02 eV on average (0.7% of their mean size), and 99 levels to under 0.01 eV (0.3% of the gap). In 59 cases from across this kind, a search with three times the starts found an HSE06 state that was over 0.1 eV lower (4% of a typical gap) at 10 of 195 charges, by up to 0.85 eV, though at none in a Mo or W dichalcogenide.", "definitions": "A defect counts as named while its guests stay near their sites and no other atom leaves its own by most of a bond. Other defects of the same atoms, such as swaps, weren't searched in full. Charge transition levels are thermodynamic, between the lowest shapes and spins found at each charge, and include the weakly screened energy of charging a sheet in vacuum. Of the band gaps, only the screened hybrid's and G₀W₀'s have that energy too, so a level just beyond another method's edge (a negative depth) can be inside a free sheet's gap. The screened hybrid's depths can be a few tenths of an eV too large, as its gap is mostly wider than G₀W₀'s and lacks spin–orbit coupling. A substrate or a dielectric would narrow the gap, and make donors and acceptors shallower. A carrier spreads over the cell if its mean weight on the outer half of the atoms is over 60% of that on all. A charge that is only such a carrier isn't counted, and a method that doesn't hold a charge has no value for its levels. A defect that is positive at mid-gap acts as a donor, and one that is negative as an acceptor, while a neutral one may still be a deep trap. There two charges are given where a level lies within 0.1 eV, and a neutral defect's spread carrier counts as given up. The screening length is 2π times the in-plane polarisability. One-electron levels are Kohn–Sham eigenvalues above that method's valence band, aligned by the far atoms with no charge correction. They're among the ten bands on either side of the last filled one, less those that spread over the cell. Without spin or spin–orbit coupling each holds two electrons. HSE06's solid reservoirs have r²SCAN+rVV10's cells, which are scaled to its own minimum unless they hold layers, chains or molecules. In a limit that is rich in one of the host's elements, the monolayer sets the other's, and no further compound is considered. A method in which the monolayer is unstable against its elements has no such limits. Heights count from the bent sheet, and nearest atoms are in Å from the defect's middle, with z along the normal. Moments are Hirshfeld's. A small v is a vacancy.", "notes": ["Hf_ad(+1) is counted, in r²SCAN+rVV10 and the runs that start from it, with a net spin of 3 μB.", "Hf_ad(+1) has another spin within 0.05 eV in HSE06, so its spin is undecided.", "The charge +3 wasn't tried, and may be stable too.", "In HSE06 and the screened hybrid the charge +1 is stable over less than 0.15 eV, which is within the method's error.", "In HSE06 the charge -1 is stable over less than 0.15 eV, which is within the method's error."], "host_values": {"lattice_constants_Å": {"HSE06": [3.771], "r²SCAN+rVV10": [3.755], "rev-vdW-DF2": [3.75]}, "bonds_in_HSE06_Å": {"Hf–Se": [2.68]}, "band_gap_eV": {"HSE06": 1.36, "screened hybrid": 2.06, "r²SCAN+rVV10": 0.95, "rev-vdW-DF2": 0.57, "r²SCAN+rVV10 with spin–orbit coupling": 0.78, "G₀W₀ from r²SCAN, on HSE06's structure": 2.03}, "valence_band_from_the_vacuum_eV": {"HSE06": -6.14, "screened hybrid": -6.49, "r²SCAN+rVV10": -5.9, "rev-vdW-DF2": -5.69, "r²SCAN+rVV10 with spin–orbit coupling": -5.71}, "static_screening_length_in_r²SCAN+rVV10_Å": 133.8, "formation_energy_eV_per_formula_unit": {"HSE06": -4.65, "r²SCAN+rVV10": -4.4, "rev-vdW-DF2": -3.82}}, "formation_energy_when_neutral_eV": {"caution": "Some of these results are doubtful; see the notes after them.", "from hcp Hf": {"HSE06": 1.96, "r²SCAN+rVV10": 1.94, "rev-vdW-DF2": 1.59}, "Hf-rich": {"HSE06": 1.96, "r²SCAN+rVV10": 1.94, "rev-vdW-DF2": 1.59}, "Se-rich": {"HSE06": 6.61, "r²SCAN+rVV10": 6.35, "rev-vdW-DF2": 5.41}, "notes_on_the_results": {"caution": ["The defect overlaps its images, so this value depends on the cell's size. In r²SCAN+rVV10 it moves by +0.22 eV from Γ to the zone's boundary."]}}, "energy_released_as_the_free_neutral_atom_joins_the_sheet_eV": {"HSE06": 4.15, "r²SCAN+rVV10": 4.74, "rev-vdW-DF2": 4.89}, "charge_with_the_Fermi_level_at_mid_gap": {"HSE06": "+2 or +1 or 0", "screened hybrid": "+2 or +1 or 0", "r²SCAN+rVV10": "+1 or 0", "rev-vdW-DF2": "0"}, "charges_stable_within_the_gap": {"HSE06": [2, 1, 0, -1], "screened hybrid": [2, 1, 0, -1, -2]}, "charge_transition_levels": [{"transition": "(+2/+1)", "caution": "Some of these results are doubtful; see the notes after them.", "from_the_vacuum_eV": {"HSE06": -5.51, "screened hybrid": -5.5, "r²SCAN+rVV10": -5.6, "rev-vdW-DF2": -5.66, "r²SCAN+rVV10 with spin–orbit coupling": -5.56}, "above_the_valence_band_eV": {"HSE06": 0.62, "screened hybrid": 0.99, "r²SCAN+rVV10": 0.3, "rev-vdW-DF2": 0.03, "r²SCAN+rVV10 with spin–orbit coupling": 0.15}, "below_the_conduction_band_eV": {"HSE06": 0.74, "screened hybrid": 1.06, "r²SCAN+rVV10": 0.65, "rev-vdW-DF2": 0.54, "r²SCAN+rVV10 with spin–orbit coupling": 0.63}, "notes_on_the_results": {"caution": ["At the charge +1, r²SCAN+rVV10 has another shape or spin than HSE06, and rev-vdW-DF2 starts from that."]}}, {"transition": "(+1/0)", "caution": "Some of these results are doubtful; see the notes after them.", "from_the_vacuum_eV": {"HSE06": -5.38, "screened hybrid": -5.42, "r²SCAN+rVV10": -5.41, "rev-vdW-DF2": -5.55, "r²SCAN+rVV10 with spin–orbit coupling": -5.39}, "above_the_valence_band_eV": {"HSE06": 0.75, "screened hybrid": 1.07, "r²SCAN+rVV10": 0.49, "rev-vdW-DF2": 0.14, "r²SCAN+rVV10 with spin–orbit coupling": 0.32}, "below_the_conduction_band_eV": {"HSE06": 0.61, "screened hybrid": 0.98, "r²SCAN+rVV10": 0.46, "rev-vdW-DF2": 0.42, "r²SCAN+rVV10 with spin–orbit coupling": 0.46}, "notes_on_the_results": {"caution": ["At the charge +1, r²SCAN+rVV10 has another shape or spin than HSE06, and rev-vdW-DF2 starts from that."]}}, {"transition": "(0/-1)", "from_the_vacuum_eV": {"HSE06": -4.92, "screened hybrid": -4.92, "r²SCAN+rVV10": -4.98, "rev-vdW-DF2": -5.14, "r²SCAN+rVV10 with spin–orbit coupling": -4.96}, "above_the_valence_band_eV": {"HSE06": 1.22, "screened hybrid": 1.57, "r²SCAN+rVV10": 0.92, "rev-vdW-DF2": 0.56, "r²SCAN+rVV10 with spin–orbit coupling": 0.75}, "below_the_conduction_band_eV": {"HSE06": 0.15, "screened hybrid": 0.48, "r²SCAN+rVV10": 0.03, "rev-vdW-DF2": 0.01, "r²SCAN+rVV10 with spin–orbit coupling": 0.03}}, {"transition": "(-1/-2)", "caution": "Some of these results are doubtful; see the notes after them.", "from_the_vacuum_eV": {"HSE06": -4.62, "screened hybrid": -4.63, "r²SCAN+rVV10": -4.67, "rev-vdW-DF2": -4.81, "r²SCAN+rVV10 with spin–orbit coupling": -4.65}, "above_the_valence_band_eV": {"HSE06": 1.52, "screened hybrid": 1.87, "r²SCAN+rVV10": 1.23, "rev-vdW-DF2": 0.88, "r²SCAN+rVV10 with spin–orbit coupling": 1.06}, "below_the_conduction_band_eV": {"HSE06": -0.16, "screened hybrid": 0.19, "r²SCAN+rVV10": -0.28, "rev-vdW-DF2": -0.32, "r²SCAN+rVV10 with spin–orbit coupling": -0.28}, "notes_on_the_results": {"caution": ["The defect overlaps its images, so this value depends on the cell's size. In r²SCAN+rVV10 it moves by +0.14 eV from Γ to the zone's boundary."]}}], "agreement_of_the_methods": "HSE06, r²SCAN+rVV10 and rev-vdW-DF2 agree on the sign of the formation energy from the elements, and span 0.37 eV, or 19% of the largest. HSE06, screened hybrid, r²SCAN+rVV10 and rev-vdW-DF2 agree on its charge at mid-gap, though a level lies close to there. From the vacuum, the 4 functionals' (+2/+1) levels span 0.16 eV, or 12% of HSE06's gap. From the vacuum, the 4 functionals' (+1/0) levels span 0.17 eV, or 12% of HSE06's gap. From the vacuum, the 4 functionals' (0/-1) levels span 0.22 eV, or 16% of HSE06's gap. From the vacuum, the 4 functionals' (-1/-2) levels span 0.19 eV, or 14% of HSE06's gap.", "states": [{"charge": 2, "method": "HSE06", "net_spin_μB": 2, "structure": "One Hf lies 0.27 Å beyond the sheet's outer plane of atoms, in line with a site of Se on the sheet's far side along the normal, with 4 Se at 2.50 (×3) and 2.74 Å and 3 Hf at 3.11 Å. The sheet bends by 0.3 Å across the cell.", "largest_moments_μB": ["Hf 0.56", "Hf 0.21", "Hf 0.21", "Hf 0.21", "Se 0.07", "Se 0.07", "Se 0.07"], "Bader_charges_e": ["Hf +1.60"], "one_electron_levels_in_the_gap_eV": {"HSE06": ["0.56 (×2): up, filled, 51% on Hf, 49% on Se"], "r²SCAN+rVV10 with spin–orbit coupling": ["0.24: filled", "0.33: filled"]}, "charge_correction_eV": 1.94, "nearest_atoms": ["Hf 0.00 0.00 2.08", "Se 2.16 1.25 1.90", "Se 0.00 -2.49 1.90", "Se -2.16 1.25 1.90", "Se 0.00 0.00 -0.66", "Hf 2.17 -1.25 0.24", "Hf 0.00 2.50 0.23", "Hf -2.17 -1.25 0.24"], "next_states_found": [{"higher_by_eV": {"HSE06": 0.08}, "net_spin_μB": 0, "structure": "One Hf lies 1.15 Å beyond the sheet's outer plane of atoms, in line with a site of Hf along the normal, with 3 Se at 2.52 Å and 1 Hf at 2.81 Å."}, {"higher_by_eV": {"HSE06": 0.11}, "net_spin_μB": 0, "structure": "One Hf lies 0.27 Å beyond the sheet's outer plane of atoms, in line with a site of Se on the sheet's far side along the normal, with 4 Se at 2.50 (×3) and 2.75 Å and 3 Hf at 3.08 (×2) and 3.21 Å. The sheet bends by 0.2 Å across the cell. Its moments are opposed (a broken-symmetry state), so this isn't a true gap between multiplets."}]}, {"charge": 1, "method": "HSE06", "net_spin_μB": 1, "structure": "One Hf lies 0.89 Å beyond the sheet's outer plane of atoms, in line with a site of Se on the sheet's far side along the normal, with 3 Se at 2.49 Å and 3 Hf at 3.03, 3.29 and 3.39 Å.", "largest_moments_μB": ["Hf 0.25", "Hf 0.23", "Hf 0.10"], "Bader_charges_e": ["Hf +1.38"], "one_electron_levels_in_the_gap_eV": {"HSE06": ["0.24: up, filled, 62% on Hf, 38% on Se", "0.57: up, filled, 61% on Hf, 39% on Se", "1.20: up, empty, 61% on Hf, 39% on Se", "0.39: down, filled, 65% on Hf, 35% on Se", "1.22 (×2): down, empty, 62% on Hf, 38% on Se"], "r²SCAN+rVV10 with spin–orbit coupling": ["0.33 (×2): filled", "0.67: empty"]}, "charge_correction_eV": 0.57, "nearest_atoms": ["Hf 0.00 0.00 2.49", "Se 0.23 -2.35 1.73", "Se -1.95 1.35 1.74", "Se 2.09 1.16 1.75", "Hf -1.64 -0.95 0.13", "Hf 0.11 2.15 0.00", "Hf 1.99 -1.03 -0.06", "Se 0.10 0.05 -1.63"], "next_states_found": [{"higher_by_eV": {"HSE06": 0.02}, "net_spin_μB": 3, "structure": "One Hf lies 0.88 Å beyond the sheet's outer plane of atoms, in line with a site of Se on the sheet's far side along the normal, with 3 Se at 2.50 Å and 3 Hf at 3.28 Å."}, {"higher_by_eV": {"HSE06": 0.04}, "net_spin_μB": 1, "structure": "One Hf lies 0.29 Å beyond the sheet's outer plane of atoms, in line with a site of Se on the sheet's far side along the normal, with 4 Se at 2.51 (×3) and 2.77 Å and 3 Hf at 3.04 and 3.10 (×2) Å. The sheet bends by 0.3 Å across the cell."}]}, {"charge": 0, "method": "HSE06", "net_spin_μB": 2, "structure": "One Hf lies 0.86 Å beyond the sheet's outer plane of atoms, in line with a site of Se on the sheet's far side along the normal, with 3 Se at 2.51 Å and 3 Hf at 3.15 Å.", "largest_moments_μB": ["Hf 0.51", "Hf 0.23", "Hf 0.23", "Hf 0.23", "Hf 0.07", "Hf 0.07", "Hf 0.07"], "Bader_charges_e": ["Hf +1.28"], "one_electron_levels_in_the_gap_eV": {"HSE06": ["0.16: up, filled, 62% on Hf, 38% on Se", "0.51 (×2): up, filled, 61% on Hf, 39% on Se", "0.34: down, filled, 65% on Hf, 35% on Se", "1.22 (×2): down, empty, 63% on Hf, 37% on Se"], "r²SCAN+rVV10 with spin–orbit coupling": ["0.05: filled", "0.25 (×2): filled", "0.65 (×2): empty"]}, "nearest_atoms": ["Hf 0.00 0.00 2.49", "Se 2.08 1.20 1.75", "Se 0.00 -2.40 1.75", "Se -2.08 1.20 1.75", "Hf 1.78 -1.03 0.10", "Hf 0.00 2.06 0.10", "Hf -1.79 -1.03 0.10", "Se 0.00 0.00 -1.60"], "next_states_found": [{"higher_by_eV": {"HSE06": 0.09}, "net_spin_μB": 0, "structure": "One Hf lies 0.86 Å beyond the sheet's outer plane of atoms, in line with a site of Se on the sheet's far side along the normal, with 3 Se at 2.50 Å and 3 Hf at 3.15, 3.17 and 3.19 Å. Its moments are opposed (a broken-symmetry state), so this isn't a true gap between multiplets."}, {"higher_by_eV": {"HSE06": 0.1}, "net_spin_μB": 0, "structure": "One Hf lies 0.89 Å beyond the sheet's outer plane of atoms, in line with a site of Se on the sheet's far side along the normal, with 3 Se at 2.50 Å and 3 Hf at 3.08, 3.11 and 3.46 Å."}]}, {"charge": -1, "method": "HSE06", "net_spin_μB": 1, "structure": "One Hf lies 0.86 Å beyond the sheet's outer plane of atoms, in line with a site of Se on the sheet's far side along the normal, with 3 Se at 2.51 Å and 3 Hf at 3.09, 3.14 and 3.19 Å.", "largest_moments_μB": ["Hf 0.25", "Hf 0.21", "Hf 0.12", "Hf 0.06"], "Bader_charges_e": ["Hf +1.22"], "one_electron_levels_in_the_gap_eV": {"HSE06": ["0.23: up, filled, 64% on Hf, 36% on Se", "0.58: up, filled, 63% on Hf, 37% on Se", "0.67: up, filled, 65% on Hf, 35% on Se", "0.32: down, filled, 65% on Hf, 35% on Se", "0.79: down, filled, 65% on Hf, 35% on Se", "1.20: down, empty, 64% on Hf, 36% on Se"], "r²SCAN+rVV10 with spin–orbit coupling": ["0.02 (×2): filled", "0.31: filled", "0.36: filled", "0.48: filled", "0.63: empty"]}, "charge_correction_eV": 0.31, "nearest_atoms": ["Hf 0.00 0.00 2.49", "Se -0.06 -2.39 1.75", "Se 2.05 1.22 1.72", "Se -2.09 1.17 1.76", "Hf 1.73 -1.02 0.15", "Hf -0.04 2.05 0.12", "Hf -1.82 -1.03 0.09", "Se -0.02 0.00 -1.58"]}, {"charge": -2, "method": "HSE06", "net_spin_μB": 0, "structure": "One Hf lies 0.86 Å beyond the sheet's outer plane of atoms, in line with a site of Se on the sheet's far side along the normal, with 3 Se at 2.51 Å and 3 Hf at 3.12 Å.", "Bader_charges_e": ["Hf +1.17"], "one_electron_levels_in_the_gap_eV": {"HSE06": ["0.32: filled, 66% on Hf, 34% on Se", "0.76 (×2): filled, 66% on Hf, 34% on Se"], "r²SCAN+rVV10 with spin–orbit coupling": ["0.04 (×2): filled", "0.44 (×4): filled"]}, "charge_correction_eV": 1.51, "nearest_atoms": ["Hf 0.00 0.00 2.50", "Se 0.00 -2.39 1.74", "Se -2.07 1.19 1.74", "Se 2.07 1.19 1.74", "Hf 0.00 2.04 0.14", "Hf 1.77 -1.02 0.14", "Hf -1.77 -1.02 0.14", "Se 0.00 0.00 -1.57"]}], "lowest_neutral_shapes_of_the_search": [{"method": "r²SCAN+rVV10, roughly, in the small cell", "above_the_lowest_eV": 0.0, "net_spin_μB": 2, "structure": "One Hf lies 0.83 Å beyond the sheet's outer plane of atoms, in line with a site of Se on the sheet's far side along the normal, with 3 Se at 2.51 Å and 3 Hf at 3.11 (×2) and 3.14 Å."}, {"method": "r²SCAN+rVV10, roughly, in the small cell", "above_the_lowest_eV": 0.14, "net_spin_μB": 0, "structure": "One Hf lies 0.87 Å beyond the sheet's outer plane of atoms, in line with a site of Se on the sheet's far side along the normal, with 3 Se at 2.50 Å and 3 Hf at 3.07 (×2) and 3.48 Å."}, {"method": "r²SCAN+rVV10, roughly, in the small cell", "above_the_lowest_eV": 0.2, "net_spin_μB": 0, "structure": "One Hf lies 0.16 Å beyond the sheet's outer plane of atoms, in line with a site of Se on the sheet's far side along the normal, with 4 Se at 2.48, 2.51, 2.54 and 2.73 Å and 3 Hf at 2.99, 3.05 and 3.09 Å. Of the host's atoms, these have drawn apart: Hf–Se from 2.67 to 3.87 Å."}, {"method": "r²SCAN+rVV10, roughly, in the small cell", "above_the_lowest_eV": 0.27, "net_spin_μB": 0, "structure": "One Hf lies 0.22 Å beyond the sheet's outer plane of atoms, in line with a site of Se on the sheet's far side along the normal, with 4 Se at 2.48, 2.50 (×2) and 2.77 Å and 3 Hf at 3.03 Å."}], "run_times": ["r²SCAN+rVV10 single point in our DFT code (36 atoms): 17 s on 4 vCPUs (AMD EPYC).", "r²SCAN+rVV10 rough relaxations of the search, up to eight in turn, in our DFT code, 21 runs (37 atoms): 76 to 12,615 s each on 4 vCPUs (AMD EPYC, Intel Xeon).", "relaxations with a learned potential, and not DFT (37 atoms): 10 s on one shared H100.", "relaxations with the learned potential PET-MAD, and not DFT (37 atoms): 80 s on 16 vCPUs (AMD EPYC).", "r²SCAN+rVV10 single point in our DFT code, 7 runs (108 to 109 atoms): 53 to 473 s each on 16 vCPUs (AMD EPYC, Intel Xeon).", "r²SCAN+rVV10 relaxation in our DFT code, 15 runs (109 atoms): 163 to 618 s each on 16 vCPUs (AMD EPYC, Intel Xeon).", "HSE06 single point in our DFT code (108 atoms): 14 s on one H200.", "HSE06 relaxation in our DFT code, 16 runs (109 atoms): 13 to 44 s each on one H200.", "HSE06 search for a lower electronic state in our DFT code, 5 runs (109 atoms): 42 to 72 s each on one H200.", "HSE06 search for a lower electronic state in our DFT code, in which at least one calculation stopped for want of memory, 2 runs (109 atoms): 1,004 to 1,720 s each on 16 vCPUs (AMD EPYC, Intel Xeon).", "HSE06 search for a lower electronic state in our DFT code, 2 runs (109 atoms): 1,133 to 1,540 s each on 60 vCPUs (AMD EPYC).", "r²SCAN+rVV10 search for a lower electronic state in our DFT code, 8 runs (109 atoms): 393 to 5,321 s each on 16 vCPUs (AMD EPYC, Intel Xeon).", "screened hybrid single point in our DFT code (108 atoms): 35 s on one H200.", "screened hybrid single point with a search for a lower electronic state in our DFT code, 5 runs (109 atoms): 70 to 193 s each on one H200.", "rev-vdW-DF2 single point in our DFT code (108 atoms): 38 s on 16 vCPUs (AMD EPYC).", "rev-vdW-DF2 relaxation with a search for a lower electronic state in our DFT code, 5 runs (109 atoms): 176 to 726 s each on 16 vCPUs (AMD EPYC, Intel Xeon).", "r²SCAN+rVV10 spin–orbit single point in our DFT code (108 atoms): 21 s on one H100.", "r²SCAN+rVV10 spin–orbit single point with a search for a lower electronic state in our DFT code, 5 runs (109 atoms): 23 to 107 s each on one H200."]}